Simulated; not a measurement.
{"formula": "Sc2RuPt3Si4", "space_group": "P-4m2", "property": "orbital make-up of the electronic states", "method": {"name": "r²SCAN, with Löwdin's projections of the states", "program": "our DFT code", "known_error": "In our tests on 61 crystals, our DFT code and VASP agreed within 0.05 eV on a centre and 1 point on a share nine times in ten, but another choice of orbitals often changes a share by 10 to 60% of itself, and typically moves a centre by 0.1 eV, or by 0.3 for an early metal's d and 0.7 for a metal's p."}, "notes": ["Our DFT code projects the states on free atoms' orbitals, made orthogonal by Löwdin's method, and our own script averages over energy, so counts and shares are approximate.", "A shell's centre is the mean energy of the middle 80% of its filled states, over all its element's atoms, and its marks are the means around their 10% and 90% points. Its count includes its share of the bonds, so a formally empty shell has one too.", "Energies are from the Fermi level, and states are counted down to −12 eV, or −17 for Sc 3d and Si 3p. A shell may have gaps between its marks, so its centre is a mean and needn't be a level. Weight in a distant band can pull a mark far out, and the centre too.", "Densities of states are of both spins, and are converged to about 5%, except beside narrow peaks and in dips. Those at the Fermi level are averaged over about 0.1 eV, so beside a steep edge they take in its tail.", "The rest of the states lies in shells that aren't named, such as most elements' outer s, or in no orbital, as between the atoms. Most metals' empty p shells aren't projected on, so their neighbours' counts and shares take in part of that weight.", "The d shell of Sc is wide enough to take in part of the neighbours' states, so its weight in the filled states and at the Fermi level can be too high.", "These states are calculated without spin–orbit coupling, which would split Pt 5d."], "structure": {"cell": {"a": 4.009, "c": 9.991}, "sites": [["Sc", "2g", 0, 0.5, 0.2452], ["Ru", "1a", 0, 0, 0], ["Pt", "1b", 0.5, 0.5, 0], ["Pt", "2g", 0, 0.5, 0.6342], ["Si", "1c", 0.5, 0.5, 0.5], ["Si", "1d", 0, 0, 0.5], ["Si", "2g", 0, 0.5, 0.8691]], "relaxed_in": "r²SCAN", "starting_structure": "a calculated one from the Alexandria database"}, "values": {"filled_shells": {"Sc 3d": {"electrons_per_atom": 1.8, "centre_eV": -2.26, "lower_mark_eV": -6.9, "upper_mark_eV": -0.3}, "Ru 4d": {"electrons_per_atom": 7.6, "centre_eV": -2.73, "lower_mark_eV": -5.9, "upper_mark_eV": -1.1}, "Pt 5d": {"electrons_per_atom": 8.9, "centre_eV": -4.96, "lower_mark_eV": -7.0, "upper_mark_eV": -2.5}, "Si 3p": {"electrons_per_atom": 2.9, "centre_eV": -4.5, "lower_mark_eV": -8.0, "upper_mark_eV": -1.0}}, "states_at_the_fermi_level_per_eV_per_atom": 0.32, "mean_states_per_eV_per_atom_in_ranges_from_the_fermi_level": {"−1.5 to 0 eV": 0.46, "−0.3 to 0 eV": 0.31, "0 to 0.3 eV": 0.38, "0 to 1.5 eV": 0.49}, "shares_at_the_fermi_level_percent": {"Sc 3d": 41, "Si 3p": 24, "Ru 4d": 12, "Pt 5d": 11, "the rest": 12}, "states_at_the_fermi_level_per_eV_per_atom_of_its_element": {"Sc 3d": 0.66, "Ru 4d": 0.39, "Pt 5d": 0.12, "Si 3p": 0.19}}, "ground_state": {"method": "r²SCAN", "program": "our DFT code", "energy_above_hull_meV_per_atom": 42, "magnetic_order": "none"}, "notes_on_the_results": {"notes": ["Within 1.5 eV of the Fermi level the density of states, per eV and atom and averaged over about 0.1 eV, is highest (0.98) at +1.35 eV. Within 1.5 eV of the Fermi level it is lowest (0.30) at −0.25 eV."]}, "run_times": {"this_property": ["Our DFT code, r²SCAN single point with density of states (10 atoms, 324 k-points, 1,792-point k-mesh for the density of states): 25 s on 16 vCPUs (AMD EPYC)."]}}